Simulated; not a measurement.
{"formula": "C12H14ClN4O7Re", "space_group": "P-1", "property": "relaxed structure and formation energy", "method": {"name": "r²SCAN+rVV10", "program": "dft", "known_error": "On molecular and organic crystals with hydrogen in our tests, none with a Hubbard U, it put 14 formation energies 0.1 eV per atom below their measured enthalpies, and made volumes 5% too small, on average. Its competing phases and elements may have used any of our builds. Put on one zero, their energies agreed within 0.13 meV per atom in nine of ten, but about one magnetic run in fifty ended in another state."}, "notes": ["The values with spin–orbit coupling rest on a further run, with no atom moved. All the others leave it out.", "The hull is built from a list of measured and predicted phases of these elements, in the same method. Most of those were relaxed by a learned potential and then loosely by DFT, which in a few left the potential's cell as it was.", "In our tests the cohesive energies of 22 transition metals missed by 0.4 eV per atom on average, and a compound carries its elements' errors in proportion.", "The formation energy leaves out zero-point energy, which matters with so much hydrogen, and in our tests those of compounds rich in N–H bonds lay 0.06 to 0.19 eV per atom below their measured enthalpies.", "The cohesive energy is relative to free atoms, and not to free molecules.", "An organic compound can lie far above the hull and still keep, since its bonds change only over high barriers.", "The groups are judged by their atoms' distances, and leave out bonds to metals.", "A label such as C1 counts that element's sites, in the structure's order.", "The formation energy is relative to hcp Re, graphite, O₂ molecules, N₂ molecules, H₂ molecules and Cl₂ molecules.", "Our list of phases has no other structure of this formula, so none was compared.", "In a crystal of molecules, the gap in r²SCAN+rVV10 was typically 35 to 45% narrower than by G₀W₀ in our tests.", "With spin–orbit coupling a gap in r²SCAN+rVV10 is usually too narrow, so it needn't be nearer the real one than the gap without."], "caution": "Some of these results are doubtful; see the notes after them.", "structure": {"cell": {"a": 8.068, "b": 9.149, "c": 11.505, "alpha": 84.06, "beta": 88.33, "gamma": 76.82}, "sites": [["Re", "2i", 0.237, 0.3445, 0.346], ["C", "2i", 0.0693, 0.2538, 0.4285], ["C", "2i", 0.0718, 0.5302, 0.3182], ["C", "2i", 0.1147, 0.9681, 0.7718], ["C", "2i", 0.19, 0.216, 0.9647], ["C", "2i", 0.1938, 0.2524, 0.0828], ["C", "2i", 0.2549, 0.628, 0.7973], ["C", "2i", 0.2879, 0.955, 0.722], ["C", "2i", 0.2947, 0.4091, 0.489], ["C", "2i", 0.3349, 0.9223, 0.4036], ["C", "2i", 0.3653, 0.0691, 0.6809], ["C", "2i", 0.4094, 0.6733, 0.7484], ["C", "2i", 0.4695, -0.0018, 0.3562], ["O", "2i", 0.0268, 0.3573, 0.7025], ["O", "2i", 0.0304, 0.7998, 0.5191], ["O", "2i", 0.2291, 0.9194, 0.1241], ["O", "2i", 0.2394, 0.6717, 0.077], ["O", "2i", 0.3301, 0.4535, 0.5733], ["O", "2i", 0.4202, 0.8162, 0.9782], ["O", "2i", 0.4685, 0.7226, 0.1774], ["N", "2i", 0.1949, 0.2828, 0.1773], ["N", "2i", 0.4053, 0.8225, 0.7088], ["N", "2i", 0.4461, 0.1477, 0.3403], ["N", "2i", 0.4467, 0.4189, 0.2625], ["H", "2i", 0.039, 0.9072, 0.7266], ["H", "2i", 0.0584, 0.2253, 0.9389], ["H", "2i", 0.0497, 0.0865, 0.7635], ["H", "2i", 0.1176, 0.9263, 0.8643], ["H", "2i", 0.1489, 0.665, 0.7368], ["H", "2i", 0.2475, 0.293, 0.9069], ["H", "2i", 0.2185, 0.6748, 0.8801], ["H", "2i", 0.265, 0.1015, 0.9593], ["H", "2i", 0.2435, 0.9235, 0.3351], ["H", "2i", 0.2665, 0.9777, 0.4759], ["H", "2i", 0.2835, 0.5056, 0.8122], ["H", "2i", 0.3101, 0.1879, 0.6792], ["H", "2i", 0.39, 0.8047, 0.4332], ["H", "2i", 0.4479, 0.5285, 0.2352], ["Cl", "2i", 0.3387, 0.7831, 0.0886]], "relaxed_in": "r²SCAN+rVV10", "before_relaxation": {"source": "a measured one from the Crystallography Open Database", "space_group": "P-1", "cell": {"a": 8.246, "b": 9.215, "c": 12.074, "alpha": 84.4, "beta": 87.25, "gamma": 77.11}, "sites": [["Re", "2i", 0.2412, 0.3486, 0.3423], ["C", "2i", 0.069, 0.2566, 0.4172], ["C", "2i", 0.0821, 0.5339, 0.3225], ["C", "2i", 0.1222, 0.9647, 0.7736], ["C", "2i", 0.1759, 0.2305, 0.9766], ["C", "2i", 0.1912, 0.2632, 0.0911], ["C", "2i", 0.2608, 0.6218, 0.7995], ["C", "2i", 0.2935, 0.948, 0.725], ["C", "2i", 0.296, 0.4035, 0.4825], ["C", "2i", 0.334, 0.9316, 0.3991], ["C", "2i", 0.3702, 0.0597, 0.6844], ["C", "2i", 0.412, 0.6693, 0.7504], ["C", "2i", 0.4679, 0.0076, 0.3515], ["O", "2i", 0.016, 0.3553, 0.6924], ["O", "2i", 0.0311, 0.7909, 0.534], ["O", "2i", 0.2294, 0.9099, 0.1171], ["O", "2i", 0.2415, 0.6681, 0.0779], ["O", "2i", 0.3306, 0.4429, 0.5641], ["O", "2i", 0.414, 0.8081, 0.9814], ["O", "2i", 0.4561, 0.7271, 0.1668], ["N", "2i", 0.2, 0.2908, 0.1801], ["N", "2i", 0.409, 0.8168, 0.7132], ["N", "2i", 0.4449, 0.1535, 0.3339], ["N", "2i", 0.449, 0.4233, 0.2626], ["H", "2i", 0.0609, 0.9105, 0.7336], ["H", "2i", 0.0659, 0.2164, 0.9666], ["H", "2i", 0.0675, 0.0686, 0.7683], ["H", "2i", 0.1273, 0.9259, 0.8504], ["H", "2i", 0.1714, 0.6531, 0.7483], ["H", "2i", 0.1959, 0.3124, 0.9263], ["H", "2i", 0.2291, 0.6667, 0.868], ["H", "2i", 0.256, 0.1412, 0.9616], ["H", "2i", 0.2575, 0.9299, 0.342], ["H", "2i", 0.2756, 0.9852, 0.4586], ["H", "2i", 0.2843, 0.5149, 0.8138], ["H", "2i", 0.3239, 0.1617, 0.681], ["H", "2i", 0.3831, 0.8311, 0.4272], ["H", "2i", 0.4391, 0.516, 0.2392], ["Cl", "2i", 0.3363, 0.7797, 0.0844]]}}, "values": {"formation_energy_eV_per_atom": -0.254, "energy_above_hull_meV_per_atom": 423, "cohesive_energy_eV_per_atom": 4.71, "band_gap_eV": 3.24, "gap_is_direct": false, "least_direct_gap_eV": 3.29, "density_g_per_cm3": 2.21, "volume_Å3_per_atom": 10.54, "magnetic_order": "none", "formation_energy_with_spin_orbit_eV_per_atom": -0.251, "band_gap_with_spin_orbit_eV": 3.14, "least_direct_gap_with_spin_orbit_eV": 3.18, "covalent_groups_of_non_metals_per_formula_unit": {"CO": 3, "C7H11N3": 1, "C2H3N": 1, "ClO4": 1}, "dimensions_of_bonding": 0, "is_polar": false, "nearest_neighbours_Å": {"N–H": 1.02, "C–H": 1.08, "C–N": 1.15, "C–O": 1.16, "O–Cl": 1.44, "Re–C": 1.91}, "neighbours": {"Re": "3 C (2 at 1.91 and 1 at 1.92 Å) and 3 N (2 at 2.13 and 1 at 2.17 Å) [ReC₃N₃ octahedron, angles 73 to 100°]", "C1, C2 and C8": "1 O at 1.16 Å and 1 Re at 1.91 to 1.92 Å (O–C–Re 177 to 178°)", "C3, C4, C6 and C9": "3 H at 1.09 Å and 1 C at 1.43 to 1.48 Å", "C5": "1 N at 1.15 Å and 1 C at 1.43 Å (N–C–C 179°)", "C7 and C12": "2 C at 1.37 to 1.48 Å and 1 N at 1.33 to 1.38 Å", "C10": "1 H at 1.08 Å and 2 C at 1.37 and 1.41 Å (C–C–C 107°)", "C11": "2 N at 1.28 and 1.39 Å and 1 C at 1.48 Å", "O1, O2 and O5": "1 C at 1.16 Å", "O3, O4, O6 and O7": "1 Cl at 1.44 to 1.46 Å", "N1": "1 C at 1.15 Å and 1 Re at 2.13 Å (C–N–Re 171°)", "N2": "2 C at 1.38 and 1.39 Å and 1 N at 1.38 Å", "N3": "1 C at 1.33 Å, 1 N at 1.38 Å (C–N–N 107°) and 1 Re at 2.17 Å", "N4": "1 H at 1.02 Å, 1 C at 1.28 Å and 1 Re at 2.13 Å (C–N–Re 121°)", "H1, H2, H3, H4, H5, H6, H7, H8, H9, H10, H11, H12 and H13": "1 C at 1.08 to 1.09 Å", "H14": "1 N at 1.02 Å, facing 1 O at 1.87 Å (N–H···O 175°)", "Cl": "4 O (1 at 1.44, 2 at 1.45 and 1 at 1.46 Å)"}, "lowest_mixture_of_other_formulas": [{"formula": "NH4HCO3", "space_group": "Pccn", "share_of_atoms": 0.321, "formation_energy_eV_per_atom": -0.965, "structure_is_from": "the Materials Project"}, {"formula": "C", "share_of_atoms": 0.26}, {"formula": "NH4CH2O2N", "space_group": "Ibam", "share_of_atoms": 0.176, "formation_energy_eV_per_atom": -0.731, "structure_is_from": "the Materials Project"}, {"formula": "NH4Cl", "space_group": "P-43m", "share_of_atoms": 0.154, "formation_energy_eV_per_atom": -0.706, "structure_is_from": "the Materials Project"}, {"formula": "ReO2", "space_group": "Pbcn", "share_of_atoms": 0.077, "formation_energy_eV_per_atom": -1.69, "structure_is_from": "the Materials Project"}, {"formula": "N2", "space_group": "P4_2/mnm", "share_of_atoms": 0.013, "formation_energy_eV_per_atom": -0.047, "structure_is_from": "the Materials Project"}], "energy_above_that_mixture_meV_per_atom": 423}, "measured": ["Measured at an unlisted temperature: a = 8.246 Å, b = 9.215 Å, c = 12.074 Å, α = 84.40°, β = 87.25° and γ = 77.11° (Arroyo et al., Inorganic chemistry, 2006; COD 4350352). The relaxed volume is 7.6% smaller. In the measured cell, the relaxed fractional coordinates put every atom but H within 0.22 Å of its measured place, and every H within 0.49 Å. A measured place of H is often rough, above all where it was found with X-rays, which hardly see H and put it too near the atom that it is bonded to. One Cl atom's 4 nearest O in the measured crystal lie at a mean of 1.41 Å, and in the relaxed one the same atoms lie at a mean of 1.45 Å. One C atom's nearest O in the measured crystal lies at 1.13 Å, and in the relaxed one those two lie 1.16 Å apart. Either the calculation or the measurement may be at fault, since published coordinates are often much less sure than the cell."], "notes_on_the_results": {"notes": ["DFT reaches this structure both by itself and after a learned potential has taken the relaxation's first steps. No distortion of lower symmetry was looked for, except any that an order of spins or orbitals brings, so the crystal may be unstable against one.", "Its volume ends 8% smaller than in the measured structure from which it began. The calculation leaves out thermal and zero-point expansion.", "The strongest bonds, judged by their lengths, form separate ReC₁₂O₃N₄H₁₄ and ClO₄ groups, and the shortest contact between those is O–H at 1.87 Å. Between atoms other than H it is O–N at 2.89 Å.", "No moments survive from a start with parallel spins.", "The band gap is indirect, from the zone-boundary point k = (0.5, 0, 0.5) to Γ. The least direct gap lies at a point near k = (0.4, 0.07, −0.27). Here k is in the reciprocal axes of the conventional cell.", "Its band edges weren't searched for again with spin–orbit coupling, so its gap with that may be too wide."]}, "run_times": {"relaxation_and_ground_state": ["The learned potential PET-MAD, first guess at the structure, which DFT may not use (78 atoms): 66 s on 4 vCPUs (AMD EPYC).", "r²SCAN+rVV10 single point, 3 runs (78 atoms): from 9 s (8 k-points) to 29 s (12 k-points, spin-polarised) on 16 vCPUs (Intel Xeon), summing to 55 s.", "r²SCAN+rVV10 relaxation, 3 runs (78 atoms): from 34 s (8 k-points, 10 steps) to 66 s (60 k-points, 2 steps) on 16 vCPUs (Intel Xeon), summing to 2.7 min.", "r²SCAN+rVV10 single point with band energies, 2 runs (78 atoms, 12 k-points): 16 s (bands at 38 k-points) and 49 s (bands at 95 k-points) on 16 vCPUs.", "r²SCAN+rVV10+SOC single point with band energies (78 atoms, 8 k-points, bands at 14 k-points): 70 s on 16 vCPUs (Intel Xeon).", "Together these used 98 vCPU-minutes."]}}